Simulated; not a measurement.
{"formula": "TaCo4Zn", "space_group": "F-43m", "property": "magnetocrystalline anisotropy and orbital moments", "method": {"name": "r²SCAN with spin–orbit coupling, by second variation with a local stand-in for r²SCAN's exchange–correlation kernel in the spins' response", "program": "dft", "known_error": "We haven't tested its orbital moments against measurements."}, "notes": ["Orbital moments are means over a site's atoms, within atomic spheres, in second variation, and positive where parallel to the atom's spin.", "The finest k-mesh has 512 points, with 53 empty bands and a smearing of 0.1 eV.", "The remaining notes are on the crystal's structure and ground state.", "r²SCAN puts the magnetic metals Cr, Fe and Co too low in energy beside many of their compounds, so one that has been made can seem unstable, most of all where that element is among its competing phases.", "r²SCAN can give a metal moments that are too large, or that the real one lacks, and can choose the wrong order."], "structure": {"cell": {"a": 6.65}, "sites": [["Ta", "4a", 0, 0, 0], ["Co", "16e", 0.6254, 0.6254, 0.6254], ["Zn", "4c", 0.25, 0.25, 0.25]], "relaxed_in": "r²SCAN", "starting_structure": "a calculated one from the Alexandria database"}, "values": {"anisotropy_constant_MJ_per_m3": null, "spin_magnetisation_T": 0.83, "orbital_moments_μB": {"spins along a": {"Ta": -0.023, "Co": 0.078}}}, "ground_state": {"method": "r²SCAN", "program": "dft", "energy_above_hull_meV_per_atom": 105, "magnetic_order": "ferromagnetic"}, "notes_on_the_results": {"notes": ["Spin–orbit coupling is added to the collinear state by second variation. In r²SCAN the spin moments within atomic spheres are Ta −0.42, Co 1.56 μB.", "The crystal and its order are cubic, so to second order in the coupling no direction is favoured. The fourth-order constant that is left isn't calculated. In a metal it is usually some hundredths of a MJ/m³, but can be much more where an atom has a large orbital moment."]}, "run_times": {"this_property": ["r²SCAN single point with force-theorem magnetic anisotropy (6 atoms, 8×8×8 k-mesh, spin-polarised): 79 s on 4 vCPUs (Intel Xeon)."]}}